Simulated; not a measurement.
{"formula": "NdGeBO5", "space_group": "P2_1/c", "property": "Bader charges", "method": {"name": "r²SCAN, with Bader's analysis of the density", "program": "our DFT code", "known_error": "In our tests on ten compounds of lanthanides with 4f in the core, our DFT code's charge on the lanthanide was 0.03 to 0.08 e higher than VASP's, and no other element's differed by more."}, "notes": ["Sites are numbered by element in the order of the structure's list, and are given only where an element's atoms differ by 0.05 e or more.", "A Bader charge is not an oxidation state: in a salt it's usually smaller, and in an alloy it also counts how the atoms share the space.", "Our own script averages the atoms' charges, and gives any maximum of the density on a bond between two like atoms of a non-metal or metalloid to those atoms.", "The remaining notes are on the crystal's structure and ground state.", "Nd is calculated as trivalent, with its 4f electrons held in the core, so their moment and levels are left out. Its PAW file is pslibrary's, regenerated with an added f projector that was set by agreement with VASP.", "The gap in r²SCAN is usually too narrow, but the 4f levels that are left out, above all Pr's and Tb's, can really lie inside a wide gap, and make the real one narrower still."], "values": {"mean_charges_e": {"Nd": 2.32, "Ge": 2.51, "B": 2.43, "O": -1.45}, "charges_of_unlike_sites_e": {"O1": -1.34, "O2": -1.58, "O3": -1.43, "O4": -1.46, "O5": -1.45}, "mean_basin_volumes_Å3": {"Nd": 16.2, "Ge": 7.3, "B": 1.2, "O": 14.1}}, "structure": {"cell": {"a": 4.974, "b": 7.616, "c": 10.059, "beta": 91.95}, "sites": [["Nd", "4e", 0.0057, 0.1085, 0.18], ["Ge", "4e", 0.4728, 0.7342, 0.5757], ["B", "4e", 0.4553, 0.0963, 0.6689], ["O", "4e", 0.2239, 0.5892, 0.528], ["O", "4e", 0.266, 0.6048, 0.8113], ["O", "4e", 0.2985, 0.1596, 0.7963], ["O", "4e", 0.3323, 0.5794, 0.1495], ["O", "4e", 0.3386, 0.2142, 0.5637]], "relaxed_in": "r²SCAN", "starting_structure": "a measured one from the Crystallography Open Database"}, "ground_state": {"method": "r²SCAN", "program": "our DFT code", "energy_above_hull_meV_per_atom": 2, "magnetic_order_without_4f_moments": "none"}, "run_times": {"this_property": ["Our DFT code, r²SCAN single point with Bader charges (32 atoms, 108 k-points): 40 s on 16 vCPUs (AMD EPYC)."]}}